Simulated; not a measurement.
{"formula": "Ca3IrO6", "space_group": "R-3", "property": "core-level binding energy in X-ray photoemission", "of": {"line": "Ca 2p3/2"}, "method": {"name": "HSE06 without the valence electrons' spin–orbit coupling, with a core electron taken out of one atom in a supercell of 40 atoms, and the valence electrons relaxed (ΔSCF)", "program": "dft", "known_error": "In our tests without moments, this calculation in HSE06 missed 25 measured lines of B to Ti by 0.45 eV on average, mostly on the low side."}, "notes": ["The spins were started in the crystal's ferrimagnetic order.", "Counted from the valence band's top, an energy tells as much of that top as of the atom's charge, and a spectrum that is counted from the Fermi level would lie higher.", "The energies are the calculation's own, with no measured line to set their scale. In the supercell, the DFT code's search for a lower state of the electrons was off. Satellites, vibrations and surfaces are left out.", "The remaining notes are on the crystal's structure and ground state.", "With spin–orbit coupling a gap in r²SCAN is usually too narrow, so it needn't be nearer the real one than the gap without.", "The magnetic orders were compared without spin–orbit coupling, which is strong on Ir, and can change which is lowest.", "r²SCAN can choose the wrong magnetic order, or give one to a crystal that really has none."], "caution": "The crystal's structure or ground state is in some doubt; see the notes after the results.", "values": {"binding_energy_from_the_valence_band_top_eV": 342.42, "counted_from": "the valence band's top"}, "structure": {"cell": {"a": 9.363, "c": 10.912}, "sites": [["Ca", "18f", 0.042, 0.2697, 0.204], ["Ir", "3a", 0, 0, 0], ["Ir", "3b", 0, 0, 0.5], ["O", "18f", 0.027, 0.1786, 0.8956], ["O", "18f", 0.027, 0.1861, 0.4034]], "relaxed_in": "r²SCAN", "starting_structure": "a calculated one from the Open Quantum Materials Database"}, "ground_state": {"method": "r²SCAN", "program": "dft", "energy_above_hull_meV_per_atom": 0, "magnetic_order": "ferrimagnetic"}, "notes_on_the_results": {"notes": ["The same calculation in plain r²SCAN gives 345.87 eV. Part of that difference is the core's own, and alike in all of the element's crystals.", "The hole leaves the supercell charged. The DFT code adds 0.43 eV for its periodic images, with the electrons' permittivity of 5.3 to 6.2 that it gives in PBEsol+U.", "The remaining notes are on the crystal's structure and ground state.", "Its opposed Ir moments are equal, as in an antiferromagnet, and it counts as ferrimagnetic only because no symmetry relates their sites.", "Without a U, the gap in r²SCAN of a compound with moments on an open d shell can be several times too narrow."]}, "run_times": {"this_property": ["HSE06 single point (20 atoms, 32 k-points, spin-polarised): 45 s on 16 vCPUs (AMD EPYC).", "PBEsol+U DFPT permittivity and Born charges with their ground state (20 atoms, 128 k-points, 128-point k-mesh for the field's response in a reduced basis, spin-polarised): 4.3 min on 16 vCPUs (AMD EPYC).", "pydefect, image-charge correction: 2 s on 4 vCPUs (Intel Xeon).", "HSE06 ΔSCF core-level binding energy from a ground state and a core-hole run (40 atoms, 16 k-points, spin-polarised): 11 min on 32 vCPUs (AMD EPYC).", "r²SCAN single point (20 atoms, 32 k-points, spin-polarised): 9 s on 4 vCPUs (AMD EPYC).", "r²SCAN ΔSCF core-level binding energy from a ground state and a core-hole run (40 atoms, 16 k-points, spin-polarised): 76 s on 16 vCPUs (AMD EPYC).", "Together these used 7.3 vCPU-hours."]}}